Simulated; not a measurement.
{"formula": "Sr3RhTi2O9", "space_group": "P4/mmm", "property": "magnetic ground state among collinear orders", "method": {"name": "r²SCAN", "program": "dft", "known_error": "On oxides and halides that come out as metals without a U in our tests, it told rightly whether a magnet has a net moment or is an antiferromagnet in 25 of 44, and gave moments to 32 of 38 that have no magnetic order. Its competing phases and elements may have used any of our builds. Put on one zero, their energies agreed within 0.13 meV per atom in nine of ten, but about one magnetic run in fifty ended in another state."}, "notes": ["The moments are spins alone, and a site's is that within a sphere whose radius is about 0.4 of its atom's shortest bond. That holds only a third to three quarters of a 4d or 5d ion's spin.", "A label such as O2 counts that element's sites, in the structure's order.", "Without a U, r²SCAN can turn an insulating oxide or halide with moments into a metal.", "r²SCAN can give a metal moments that are too large, or that the real one lacks, and can choose the wrong order."], "caution": "Some of these results are doubtful; see the notes after them.", "values": {"magnetic_order": "ferromagnetic", "kind_of_order_is_decided_in_this_method": false, "net_moment_μB_per_formula_unit": 1.11, "magnetisation_T": 0.072, "site_moments_μB": {"Rh": 0.59, "O2": 0.17}, "spin_polarisation_at_fermi_level_percent": -89, "list_of_orders": [{"order": "spins opposed in none of the Rh–Rh pairs at 3.91 Å and all at 11.73 Å", "energy_meV_per_magnetic_atom": 0.0}, {"order": "parallel spins", "energy_meV_per_magnetic_atom": 0}, {"order": "spins opposed in half of the Rh–Rh pairs at 3.91 Å and all at 11.73 Å (0.4 μB on Rh)", "energy_meV_per_magnetic_atom": 63}, {"order": "spins opposed in half of the Rh–Rh pairs at 3.91 Å and none at 11.73 Å (0.4 μB on Rh)", "energy_meV_per_magnetic_atom": 63}]}, "structure": {"cell": {"a": 3.913, "c": 11.739}, "sites": [["Sr", "1a", 0, 0, 0], ["Sr", "2g", 0, 0, 0.3315], ["Rh", "1d", 0.5, 0.5, 0.5], ["Ti", "2h", 0.5, 0.5, 0.166], ["O", "1c", 0.5, 0.5, 0], ["O", "2e", 0, 0.5, 0.5], ["O", "2h", 0.5, 0.5, 0.3307], ["O", "4i", 0, 0.5, 0.1653]], "relaxed_in": "r²SCAN", "starting_structure": "a calculated one, made by putting other elements into a structure from the Materials Project or the Crystallography Open Database and relaxing it with the learned potential PET-OMat"}, "ground_state": {"method": "r²SCAN", "program": "dft", "energy_above_hull_meV_per_atom": 20}, "notes_on_the_results": {"notes": ["By their coarse meshes of k-points, the list's energies can be several meV off.", "The polarisation is averaged over about 0.1 eV, and is negative since it favours the minority spin.", "Another structure of this formula, one from Alexandria in space group P-3m1, lies 20 meV per atom below the crystal.", "The magnetic order is undecided, since the lowest states are too close to rank with confidence. One of them has opposed spins and no net moment, and the values are for another. The pairs that O bridges at over 140° are Rh–O–Rh at 3.91 Å (180°).", "This is the lowest state found from 15 collinear starts. The list's distances and energies, per Rh, are from rougher runs with fewer k-points, on the structure relaxed from parallel spins. With the two compared states relaxed and with the full k-points, the best other state lies within 0.1 meV per Rh of it. The list leaves out the state without moments, which lies at +98.", "The ground state leaves out spin–orbit coupling, which is strong on Rh, and can change or remove the moments, and with them the order and any gap."]}}